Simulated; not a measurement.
{"formula": "Tl2Ba2CaCu2O8", "space_group": "I4/mmm", "property": "sound speeds, the Debye temperature, and rough estimates of the thermal conductivity", "method": {"name": "Christoffel's equation for sound, starting from the crystal as relaxed in PBE", "program": "dft", "run_in": "PBE", "by_quantity": ["Debye temperature, longitudinal speed of sound, transverse speed of sound: PBE, from the elastic constants"], "in_general": "The elastic constants, from strained cells in the ground state's own method, give the speeds and the Debye temperature. Cahill's model gives the conductivity of a glass, and Slack's formula a rough one for the crystal, with no scattering calculated and the anharmonicity guessed from Poisson's ratio. In our test on 51 measured crystals, with r²SCAN's elastic constants, Slack's was typically off by a factor of 2.6, either way. The ground state's own program gives the stresses. Our own scripts fit the elastic constants to them, and apply the published formulas."}, "caution": "Some of these results are doubtful; see the notes after them.", "structure": {"cell": {"a": 3.884, "c": 30.339}, "sites": [["Tl", "4e", 0, 0, 0.2879], ["Ba", "4e", 0, 0, 0.1166], ["Ca", "2a", 0, 0, 0], ["Cu", "4e", 0, 0, 0.4498], ["O", "4e", 0, 0, 0.2195], ["O", "4e", 0, 0, 0.3547], ["O", "8g", 0, 0.5, 0.0521]], "relaxed_in": "PBE", "starting_structure": "a calculated one from the Materials Project"}, "values": {"longitudinal_sound_speed_of_a_polycrystal_in_km/s": 4.37, "shear_sound_speed_of_a_polycrystal_in_km/s": 2.43, "Debye_mean_of_the_sound_speeds_in_km/s": 2.69, "highest_sound_speed_in_any_direction_in_km/s": 4.71, "lowest_sound_speed_in_any_direction_in_km/s": 2.18, "acoustic_impedance_of_a_polycrystal_in_MRayl": 31.0, "Debye_temperature_from_the_elastic_constants_in_K": 323, "least_lattice_thermal_conductivity_at_300_K_by_Cahill's_model_in_W/(m_K)": 0.77, "lattice_thermal_conductivity_at_300_K_by_Slack's_formula_in_W/(m_K)": null}, "notes_on_the_results": {"notes": ["Sound, from the elastic constants by the DFT code's PBE: in a polycrystal 4.37 km/s lengthwise and 2.43 in shear, from a bulk modulus of 79.8 GPa, a shear modulus of 41.9 GPa and a density of 7.10 g/cm³. Its acoustic impedance is 31.0 MRayl.", "The three waves' speeds in km/s are 4.59, 2.76 and 2.18 along a; 4.20, 2.18 and 2.18 along c. Over all directions they range from 2.18 to 4.71.", "Debye temperature: 323 K, from a mean speed of 2.69 km/s, which is over the single crystal's directions and weights the slowest waves most.", "Cahill's model gives 0.77 W/(m K) at 300 K for the conductivity that its lattice would have as a glass, which is roughly the least that it could have.", "In PBE it is a metal, whose electrons carry and scatter heat, so Slack's estimate is left out.", "A strain moves atoms by up to 0.10 Å, so a constant may depend on the strain's size."]}, "run_times": {"this_calculation": ["PBE relaxation in a fixed cell for the elastic constants, 11 runs (15 atoms, 17×17×17 k-mesh): from 4.3 min (5 steps) to 29 min (9 steps) on 16 vCPUs, summing to 2.3 h.", "PBE single point for the elastic constants (15 atoms, 17×17×17 k-mesh): 31 s on 16 vCPUs (AMD EPYC).", "Together these used 37 vCPU-hours."]}}